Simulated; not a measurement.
{"formula": "CoIn3", "space_group": "P4_2/mnm", "property": "vacancy", "of": {"defect": "In vacancy", "charge": 0}, "method": {"name": "r²SCAN supercell, relaxed in a fixed cell", "program": "dft", "known_error": "In 25 pure metals the vacancy's energy was 0.3 eV from the measured one on average and up to 1.1 eV off; no alloy or metallic compound was checked, and of magnetic compounds only two oxides, whose O vacancies were 0.3 and 0.9 eV too high."}, "notes": ["An element's sites are numbered in the order in which the structure lists them."], "caution": "The crystal's structure or ground state is in some doubt; see the notes after the results.", "structure": {"cell": {"a": 6.809, "c": 7.073}, "sites": [["Co", "4f", 0.1528, 0.1528, 0], ["In", "4c", 0, 0.5, 0], ["In", "8j", 0.3459, 0.3459, 0.258]], "relaxed_in": "r²SCAN", "starting_structure": "a measured one from the Crystallography Open Database"}, "values": {"formation_energy_with_its_atom_put_in_its_element_eV": null, "element_as": null, "change_of_net_moment_muB": null}, "ground_state": {"method": "r²SCAN", "program": "dft", "energy_above_hull_meV_per_atom": 0, "magnetic_order": "none"}, "notes_on_the_results": {"notes": ["Its energy isn't settled. It changes the moments of atoms over 5.8 Å away by up to 0.4 μB, so either its own holes or electrons have settled far from it, or the whole supercell has turned magnetic. In a supercell of 48 atoms that repeats every 9.6 Å, the calculation gave 0.46 eV for the vacancy on In1, against tetragonal In (space group I4/mmm). The cell's net moment changed by 3.16 μB. A lone vacancy's energy in this crystal may be very different, so nothing here counts as a value. A learned potential (PET-OMat) gave DFT its first guess.", "The remaining notes are on the crystal's structure and ground state.", "Learned potentials relaxed some other structures of this formula and put them higher, and DFT didn't calculate them, so one may still be lower."]}, "run_times": {"this_property": ["The learned potential PET-OMat, relaxations of a supercell with a vacancy (47 atoms, 2 defect positions): 40 s on 16 vCPUs (AMD EPYC).", "r²SCAN relaxation in a fixed cell, 8 runs (18 k-points): from 2.4 min (47 atoms, 4 steps) to 61 min (47 atoms, spin-polarised, 12 steps) on 16 vCPUs, summing to 1.8 h.", "r²SCAN relaxation in a fixed cell, 2 runs (47 atoms, 18 k-points, spin-polarised, 4 steps): 29 to 38 min each on 32 vCPUs.", "r²SCAN single point, 3 runs: from 48 s (16 atoms, 432 k-points) to 7.1 min (47 atoms, 18 k-points, spin-polarised) on 16 vCPUs, summing to 13 min.", "r²SCAN single point (16 atoms, 54 k-points): 17 s on 4 vCPUs (AMD EPYC).", "r²SCAN single point, 13 runs (47 atoms, spin-polarised): from 4.8 min to 32 min (both of those: 18 k-points) on 32 vCPUs, summing to 3.7 h.", "r²SCAN single point, with its SCF unconverged, 10 runs (47 atoms, 18 k-points, spin-polarised): 7.4 to 19 min each on 16 vCPUs, summing to 1.9 h.", "r²SCAN relaxation in a fixed cell, with its SCF unconverged, 2 runs (47 atoms, 18 k-points, spin-polarised): 11 to 19 min each on 16 vCPUs (AMD EPYC).", "Together these used 224 vCPU-hours.", "Its runs, timed or not, include those on the perfect crystal, but not any shared ones behind its element's energy."]}}